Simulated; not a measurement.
{"formula": "NaIn2AlF6", "space_group": "Fm-3m", "property": "refractive index and optical absorption", "method": {"name": "r²SCAN by independent particles, moved to HSE06's gap, without excitons, local fields, phonons or spin–orbit coupling", "program": "dft", "known_error": "In our tests on 54 crystals with direct gaps over 1.2 eV, it missed the refractive index measured below the gap by 3% on average, while Abbe numbers were about a quarter too high, and absorption near the edge was often only half the measured."}, "notes": ["The onsets rest on HSE06's gap, which is too narrow in such halides, and leave out excitons, which lower a real edge and so take back part of that error. In our tests on five, that gap lay from 1.5 eV under the measured edge of absorption to 0.3 above it.", "The remaining notes are on the crystal's structure and ground state.", "The gap of a halide in r²SCAN is typically 25 to 35% too narrow, by our tests."], "values": {"refractive_index_at_long_wavelengths": 1.81, "electronic_permittivity": 3.29, "refractive_index_at_589_nm": 1.87, "abbe_number": 18, "onset_of_direct_absorption_at_1_per_μm_eV": 4.26, "onset_above_band_gap_eV": 0.12, "onset_of_direct_absorption_at_10_per_μm_eV": 4.35, "direct_absorption_at_589_nm_per_μm": 0, "efficiency_of_an_ideal_solar_cell_0.5_μm_thick_by_direct_absorption_percent": 0.0}, "structure": {"cell": {"a": 8.3}, "sites": [["Na", "4a", 0, 0, 0], ["In", "8c", 0.25, 0.25, 0.25], ["Al", "4b", 0.5, 0.5, 0.5], ["F", "24e", 0.2801, 0, 0]], "relaxed_in": "r²SCAN", "starting_structure": "a calculated one from the Alexandria database"}, "ground_state": {"method": "r²SCAN", "program": "dft", "energy_above_hull_meV_per_atom": 49, "magnetic_order": "none"}, "notes_on_the_results": {"notes": ["Every transition is moved up by 0.59 eV, which makes the least direct gap 4.13 eV, as in HSE06. That is also its band gap.", "The transition across r²SCAN's least direct gap, at X, is forbidden or nearly so: its Kane energy 2|p|²/m is under 0.01 eV. The first transition at that point whose mean Kane energy is 1 eV or more lies 0.14 eV higher.", "Up to 11 eV, the mean ε₂, smoothed by 0.1 eV, has peaks of 5.1 at 5.5 eV and 3.6 at 7.3 eV."]}, "run_times": {"this_property": ["HSE06 single point (10 atoms, 4×4×4 k-mesh): 8 s on 16 vCPUs (Intel Xeon).", "r²SCAN single point with independent-particle optics (10 atoms, 5×5×5 k-mesh, 71 bands, k·p interpolation between the k-points): 27 s on 4 vCPUs (Intel Xeon).", "r²SCAN single point with independent-particle optics (10 atoms, 5×5×5 k-mesh, 1 k-point for the optics, 19 empty bands): 9 s on 4 vCPUs (Intel Xeon).", "Together these used 4.5 vCPU-minutes."]}}